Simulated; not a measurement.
{"material": "amorphous SiO₂/largely crystalline HfO₂ with an oxide layer of 75% Tl and 25% Lu", "family": "dipole layers between amorphous silica and largely crystalline hafnia", "design": {"dopant": "Tl", "codopant": "Lu", "share": 25}, "added_cations_1e14_per_cm2": {"Lu": 1.81, "Tl": 5.44}, "method": "Learned potentials made this structure. NEP89 quenched the two films, and PET-MAD relaxed them, and then, with every mass set to 25 u, melted the middle of the stack at 5000 K, held it at 3200 K for 4.5 ps, cooled it to 1400 K in 9 ps and then to 100 K, and relaxed it. r²SCAN at 500 eV (PAW, Γ point, dipole correction) then relaxed it for up to 12 steps, towards 0.12 eV/Å. Atoms tagged 0 stayed where the potentials put them, and those tagged 2 moved as one body. The undoped stacks' and crystalline oxides' values were calculated beforehand in the DFT code, with the same PAW files. A threshold shift is the vacuum step of a blank, which is the same stack with a layer of HfO₂, less this stack's.", "check_against_measurements": "This method missed its check: for six elements, differences between mean shifts were 0.32 V off, where 0.25 was allowed and predicting no change gives 0.44. That supports a large change's direction, and not its size. The other quantities are unchecked. No measured shift was compared for Lu. No measured shift was compared for Tl.", "limits": "There is no silicon channel, gate metal or fixed charge, and the layer was put at the interface by hand. The potentials have no explicit long-range electrostatics. PET-MAD's energies favour large dipoles more than r²SCAN's do, so it probably exaggerates differences between layers. The slab's free faces can set its gap. The melt's height is fixed by an assumed volume for each oxide, which the added thickness mostly repeats.", "note": "This is one small glass. Its step scatters from glass to glass by 0.6 to 1.2 V, depending on the layer, so only the mean of many is a prediction. A state's shares are as the DFT code divides it among the atoms, and another division would give other shares.", "zero_of_the_shifts": "The blank only adds HfO₂ to HfO₂, which should shift nothing, yet its vacuum step lies 0.26 ± 0.05 V from that of the stack with no layer, for an unknown cause. So the zero of these shifts is unsure by about that much, and those from the blank were mostly more negative than the measured ones.", "threshold_shift_of_all_cells_V": {"mean": -0.872, "standard_error": 0.071, "cells": 125, "mean_from_the_stack_with_no_layer": -0.607}, "r2SCAN": {"vacuum_step_hafnia_less_silica_eV": -1.37, "slab_gap_eV": 3.541, "highest_filled_state_shares": {"Si": 0.03, "O": 0.62, "Hf": 0.02, "Lu": 0.01, "Tl": 0.32}, "lowest_empty_state_shares": {"Si": 0.01, "O": 0.32, "Hf": 0.06, "Lu": 0.0, "Tl": 0.6}, "threshold_shift_V": -0.246, "largest_force_left_eV_per_angstrom": 0.097, "dopants": {"Lu": {"effective_coordination_number": 5.14, "oxygen_bond_angstrom": 2.187, "share_of_its_oxygens_on_Si": 0.09, "share_of_its_oxygens_on_Hf": 0.91}, "Tl": {"effective_coordination_number": 3.52, "oxygen_bond_angstrom": 2.676, "share_of_its_oxygens_on_Si": 0.53, "share_of_its_oxygens_on_Hf": 0.63}}, "Si_O_Si_bridges": 45, "oxygens_on_one_Si": 6, "O_O_bonds": 0}, "structure_from_the_learned_potentials": {"cell_angstrom": [10.5, 10.5, 29.0], "elements": "Si O Si O O O O O O Si O O O O Si Si O Si O Si O O O O Si O Si Si O O Si O O Si Si Si O O O Si O Si O O O Si Si Si Si O O O O O O O O O O O Si Si O O Si O O Si O O O O Hf O O O O O O O O O O O Hf Hf Hf O Hf O O O O O Hf Hf O O Hf O Hf O O O Hf O O O O Hf Hf O O Hf O O O O Hf Hf O O Hf Hf O O Hf O O Hf O O O Hf Hf O O O Hf O Hf O Hf O O Lu O O Lu Tl O Tl O Tl Tl Tl Tl O", "tags": "11101010110010101110000110000110000010011010110111100110111000100001110011112122211211121222111221212222121122212221211121121112211112211221222211111111111111", "positions_angstrom": [[6.29, 9.785, 10.772], [9.862, 1.356, 10.029], [2.684, 8.667, 11.533], [9.895, 1.526, 6.082], [5.756, 3.063, 12.323], [2.95, 8.216, 5.36], [3.914, 8.305, 12.431], [3.954, 6.67, 8.785], [6.898, 0.603, 14.216], [10.254, 1.085, 14.07], [7.539, 0.433, 5.314], [5.524, 9.154, 5.285], [1.522, 7.488, 11.64], [8.316, 4.594, 7.726], [7.804, 0.215, 12.962], [4.426, 3.384, 8.608], [3.494, 1.733, 12.365], [7.272, 4.199, 8.882], [1.739, 1.931, 10.54], [0.412, 2.685, 6.625], [1.203, 8.597, 7.271], [1.874, 0.763, 8.25], [1.94, 2.366, 6.209], [7.502, 5.332, 10.035], [8.585, 5.202, 11.257], [10.326, 4.081, 6.06], [7.068, 9.426, 5.755], [8.041, 10.284, 8.355], [0.317, 2.795, 8.254], [5.555, 8.573, 9.958], [2.037, 1.175, 11.948], [9.375, 7.399, 7.306], [2.1, 6.208, 6.854], [9.219, 7.242, 5.688], [4.06, 9.236, 6.015], [2.875, 1.327, 7.06], [9.37, 2.399, 14.438], [3.12, 4.274, 8.28], [8.546, 5.795, 5.363], [8.677, 2.267, 10.719], [7.095, 9.446, 12.158], [1.636, 7.568, 6.082], [9.348, 10.37, 13.443], [5.764, 4.244, 8.255], [7.551, 2.808, 9.67], [4.85, 2.074, 11.482], [8.265, 1.59, 6.191], [4.226, 8.269, 9.048], [0.629, 6.904, 10.441], [4.43, 2.949, 10.151], [7.565, 10.171, 9.841], [0.289, 7.352, 5.155], [3.415, 0.221, 6.016], [9.907, 6.094, 11.079], [2.983, 8.81, 9.912], [9.588, 9.929, 8.019], [9.202, 3.684, 11.366], [5.356, 0.592, 10.969], [7.787, 5.739, 12.535], [7.849, 1.303, 7.769], [10.303, 8.498, 8.069], [2.657, 5.803, 8.329], [1.486, 5.963, 9.437], [7.112, 9.356, 7.387], [8.732, 4.411, 6.182], [4.313, 8.902, 7.566], [8.168, 8.371, 5.154], [0.816, 1.624, 9.253], [1.936, 10.08, 11.878], [10.48, 8.125, 9.609], [4.19, 2.051, 7.705], [7.878, 3.098, 5.689], [2.647, 2.054, 19.685], [4.083, 9.419, 16.304], [0.739, 5.996, 20.152], [6.431, 5.511, 15.216], [0.768, 4.22, 23.845], [6.299, 5.717, 18.16], [4.269, 4.22, 23.845], [0.769, 9.469, 23.846], [9.521, 1.811, 21.836], [4.717, 2.953, 19.529], [0.307, 0.719, 15.557], [7.769, 9.468, 23.845], [7.338, 6.834, 14.161], [4.012, 9.936, 18.158], [6.133, 4.396, 19.678], [4.27, 9.469, 23.845], [2.662, 6.486, 19.558], [6.02, 9.786, 22.026], [6.018, 1.813, 21.836], [9.52, 9.786, 22.025], [8.082, 3.502, 16.536], [4.442, 5.712, 20.184], [7.766, 5.383, 16.755], [2.518, 8.318, 23.416], [4.266, 7.029, 23.783], [9.453, 5.762, 17.986], [9.52, 3.069, 23.418], [8.007, 1.416, 11.89], [4.27, 5.654, 22.315], [7.771, 4.22, 23.846], [7.772, 7.027, 23.786], [4.271, 1.779, 23.793], [9.392, 6.882, 19.686], [2.519, 4.538, 22.027], [6.061, 8.224, 14.501], [7.403, 2.872, 19.475], [9.52, 4.533, 22.023], [6.02, 3.069, 23.419], [9.52, 8.318, 23.417], [8.818, 6.546, 15.409], [0.769, 7.027, 23.79], [4.271, 0.407, 22.32], [2.514, 7.064, 21.832], [3.658, 8.163, 19.189], [0.77, 1.778, 23.791], [10.072, 3.161, 18.479], [9.401, 1.829, 19.718], [8.247, 9.531, 18.48], [2.521, 1.816, 21.838], [5.974, 9.491, 18.851], [9.683, 2.31, 16.524], [2.519, 3.071, 23.42], [9.976, 8.482, 18.638], [0.707, 3.668, 16.231], [0.777, 4.714, 17.91], [6.021, 4.536, 22.028], [6.02, 7.062, 21.834], [5.995, 1.287, 19.441], [7.732, 5.592, 20.289], [7.842, 0.449, 20.159], [2.017, 6.286, 17.736], [7.771, 0.404, 22.318], [0.769, 5.656, 22.316], [5.493, 0.973, 17.556], [4.184, 0.539, 20.171], [7.769, 1.777, 23.788], [0.771, 0.406, 22.319], [2.624, 0.921, 18.066], [7.772, 5.653, 22.316], [9.523, 7.062, 21.834], [6.019, 8.319, 23.416], [2.52, 9.79, 22.028], [9.109, 0.854, 17.924], [6.132, 9.886, 15.762], [7.761, 8.998, 16.709], [0.766, 1.125, 20.168], [5.836, 7.53, 19.668], [0.188, 8.337, 16.162], [0.946, 1.606, 13.074], [2.784, 1.618, 15.688], [7.824, 8.117, 19.877], [3.694, 7.393, 14.678], [0.225, 4.527, 13.833], [5.845, 2.929, 14.747], [5.049, 5.451, 11.688], [2.162, 3.907, 19.116]]}, "structure_after_r2SCAN": {"cell_angstrom": [10.5, 10.5, 29.0], "elements": "Si O Si O O O O O O Si O O O O Si Si O Si O Si O O O O Si O Si Si O O Si O O Si Si Si O O O Si O Si O O O Si Si Si Si O O O O O O O O O O O Si Si O O Si O O Si O O O O Hf O O O O O O O O O O O Hf Hf Hf O Hf O O O O O Hf Hf O O Hf O Hf O O O Hf O O O O Hf Hf O O Hf O O O O Hf Hf O O Hf Hf O O Hf O O Hf O O O Hf Hf O O O Hf O Hf O Hf O O Lu O O Lu Tl O Tl O Tl Tl Tl Tl O", "tags": "11101010110010101110000110000110000010011010110111100110111000100001110011112122211211121222111221212222121122212221211121121112211112211221222211111111111111", "positions_angstrom": [[6.294, 9.794, 10.769], [9.856, 1.317, 10.01], [2.683, 8.719, 11.541], [9.895, 1.526, 6.082], [5.732, 3.004, 12.39], [2.95, 8.216, 5.36], [3.897, 8.514, 12.512], [3.954, 6.67, 8.785], [7.008, 0.521, 14.31], [10.336, 0.952, 14.143], [7.539, 0.433, 5.314], [5.524, 9.154, 5.285], [1.587, 7.481, 11.628], [8.316, 4.594, 7.726], [7.847, 0.182, 12.986], [4.426, 3.384, 8.608], [3.482, 1.686, 12.339], [7.282, 4.191, 8.896], [1.702, 1.975, 10.551], [0.412, 2.685, 6.625], [1.203, 8.597, 7.271], [1.874, 0.763, 8.25], [1.94, 2.366, 6.209], [7.55, 5.303, 10.075], [8.661, 5.153, 11.282], [10.326, 4.081, 6.06], [7.068, 9.426, 5.755], [8.041, 10.284, 8.355], [0.317, 2.795, 8.254], [5.574, 8.569, 9.957], [2.007, 1.175, 11.934], [9.375, 7.399, 7.306], [2.1, 6.208, 6.854], [9.219, 7.242, 5.688], [4.06, 9.236, 6.015], [2.875, 1.327, 7.06], [9.518, 2.252, 14.668], [3.12, 4.274, 8.28], [8.546, 5.795, 5.363], [8.695, 2.238, 10.728], [7.069, 9.483, 12.165], [1.636, 7.568, 6.082], [9.395, 10.313, 13.434], [5.764, 4.244, 8.255], [7.554, 2.796, 9.692], [4.839, 2.057, 11.48], [8.265, 1.59, 6.191], [4.243, 8.265, 9.049], [0.656, 6.906, 10.449], [4.446, 2.979, 10.167], [7.581, 10.168, 9.846], [0.289, 7.352, 5.155], [3.415, 0.221, 6.016], [9.947, 6.095, 11.12], [3.02, 8.824, 9.926], [9.588, 9.929, 8.019], [9.282, 3.643, 11.343], [5.363, 0.611, 10.911], [7.879, 5.6, 12.61], [7.849, 1.303, 7.769], [10.303, 8.498, 8.069], [2.657, 5.803, 8.329], [1.484, 5.952, 9.433], [7.112, 9.356, 7.387], [8.732, 4.411, 6.182], [4.313, 8.902, 7.566], [8.168, 8.371, 5.154], [0.811, 1.624, 9.252], [1.835, 10.093, 11.788], [10.493, 8.116, 9.609], [4.19, 2.051, 7.705], [7.878, 3.098, 5.689], [3.093, 1.67, 19.896], [4.554, 9.132, 16.494], [1.178, 5.621, 20.373], [6.76, 5.225, 15.475], [1.22, 3.845, 24.079], [6.743, 5.382, 18.414], [4.721, 3.845, 24.079], [1.221, 9.094, 24.08], [9.973, 1.436, 22.07], [5.169, 2.587, 19.775], [0.451, 0.446, 15.568], [8.221, 9.093, 24.079], [7.656, 6.508, 14.374], [4.481, 9.561, 18.386], [6.584, 4.026, 19.924], [4.722, 9.094, 24.079], [3.102, 6.106, 19.772], [6.472, 9.411, 22.26], [6.47, 1.438, 22.07], [9.972, 9.41, 22.259], [8.382, 3.159, 16.855], [4.882, 5.337, 20.417], [8.154, 5.045, 16.977], [2.97, 7.943, 23.65], [4.718, 6.653, 24.017], [9.871, 5.43, 18.173], [9.972, 2.694, 23.652], [8.045, 1.419, 11.942], [4.722, 5.278, 22.549], [8.223, 3.844, 24.08], [8.224, 6.652, 24.02], [4.723, 1.404, 24.026], [9.834, 6.518, 19.896], [2.971, 4.163, 22.261], [6.526, 8.038, 14.606], [7.852, 2.505, 19.766], [9.972, 4.158, 22.257], [6.472, 2.693, 23.653], [9.972, 7.943, 23.65], [9.185, 6.189, 15.566], [1.221, 6.652, 24.023], [4.723, 0.032, 22.554], [2.966, 6.689, 22.066], [4.099, 7.788, 19.394], [1.222, 1.403, 24.025], [10.464, 2.836, 18.703], [9.853, 1.48, 19.941], [8.68, 9.192, 18.698], [2.973, 1.441, 22.071], [6.422, 9.128, 19.092], [10.01, 2.014, 16.729], [2.971, 2.695, 23.654], [10.402, 8.138, 18.845], [1.027, 3.349, 16.411], [1.199, 4.346, 18.112], [6.473, 4.161, 22.261], [6.472, 6.687, 22.068], [6.449, 0.927, 19.685], [8.194, 5.223, 20.522], [8.305, 0.073, 20.385], [2.449, 5.913, 17.961], [8.223, 0.028, 22.552], [1.221, 5.28, 22.55], [5.997, 0.622, 17.785], [4.634, 0.163, 20.393], [8.222, 1.402, 24.022], [1.223, 0.031, 22.553], [3.09, 0.539, 18.275], [8.224, 5.278, 22.55], [9.975, 6.686, 22.068], [6.471, 7.944, 23.649], [2.973, 9.415, 22.262], [9.569, 0.514, 18.153], [6.572, 9.696, 15.925], [8.215, 8.776, 16.875], [1.221, 0.771, 20.391], [6.282, 7.153, 19.904], [0.474, 8.022, 16.352], [0.973, 1.569, 13.127], [3.05, 0.908, 15.756], [8.269, 7.743, 20.075], [4.045, 7.358, 14.626], [0.436, 4.308, 14.011], [5.873, 2.783, 14.845], [5.165, 5.365, 11.729], [2.589, 3.506, 19.307]]}, "run_times": ["melt and quench of 2 cells with the learned potential PET-MAD, 64 runs (158 atoms): 1,978 to 5,809 s each on 4 vCPUs (AMD EPYC, Intel Xeon).", "r²SCAN relaxation, 126 runs (158 atoms): 113 to 1,008 s each on 16 vCPUs (AMD EPYC, Intel Xeon).", "HSE06 single point, 3 runs (158 atoms): 393 to 486 s each on 16 vCPUs (AMD EPYC)."]}